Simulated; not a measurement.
{"formula": "Sr2InSbO6", "space_group": "Fm-3m", "property": "Mössbauer parameters", "of": {"nucleus": "121Sb"}, "method": {"name": "r²SCAN", "program": "dft", "known_error": "In our tests its isomer shifts missed 16 measured ones by 0.5 mm/s on average, and its quadrupole couplings missed 83 measured ones of various elements, three of them Sb's, by 10% in the median."}, "notes": ["The parameters are for atoms at rest. Velocities are for the γ ray of 37.13 keV.", "The isomer shift is against InSb, from the density at the nucleus by a straight line that is fitted to the measured shifts of 16 sites. In our tests that line put InSb itself at +0.47 mm/s, and not at zero. How well it ranks similar crystals hasn't been tested.", "The values leave out spin–orbit coupling.", "The remaining notes are on the crystal's structure and ground state.", "The gap of an oxide of Zn, Cd, In or tetravalent Sn in r²SCAN is often half the real one."], "caution": "The crystal's structure or ground state is in some doubt; see the notes after the results.", "structure": {"cell": {"a": 8.146}, "sites": [["Sr", "8c", 0.25, 0.25, 0.25], ["In", "4a", 0, 0, 0], ["Sb", "4b", 0.5, 0.5, 0.5], ["O", "24e", 0.259, 0, 0]], "relaxed_in": "r²SCAN", "starting_structure": "a calculated one from the Materials Project"}, "values": {"sites": {"Sb": {"isomer_shift_mm_per_s": 8.9, "quadrupole_coupling_mm_per_s": 0}}}, "ground_state": {"method": "r²SCAN", "program": "dft", "energy_above_hull_meV_per_atom": 40, "magnetic_order": "none"}, "notes_on_the_results": {"notes": ["By Löwdin's projections, Sb's valence shell holds 0.89 s and 1.78 p electrons. These counts move charge from anions to cations, so they compare only between sites with like neighbours, and to about 0.03 electron. In a few test crystals an s electron was worth about −19 mm/s of shift, and a p electron +1.", "The remaining notes are on the crystal's structure and ground state.", "The crystal lies 40 meV per atom above another structure of this formula, one from the Materials Project in space group P2_1/c."]}, "run_times": {"this_property": ["r²SCAN single point with electric field gradients (10 atoms, 7×7×7 k-mesh): 4 s on 4 vCPUs (AMD EPYC).", "r²SCAN single point (10 atoms, 7×7×7 k-mesh): 5 s on 4 vCPUs (AMD EPYC).", "Together these used 36 vCPU-seconds."]}}